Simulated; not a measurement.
{"formula": "ScSb3S6", "space_group": "P2_1/m", "property": "lattice thermal conductivity", "of": {"temperature_K": 300}, "method": {"name": "the phonons' Boltzmann equation with three-phonon, four-phonon and isotope scattering, and wave-like tunnelling between branches, on forces from r²SCAN+rVV10", "program": "The DFT code, phono3py 4.13 and FourPhonon 1.3, with our own scripts for the force constants", "known_error": "Our test against measurement left out runs that failed such a check."}, "notes": ["The crystal is taken as perfectly ordered, and any mixing of its elements on one kind of site, as in a solid solution, would usually lower the conductivity, and greatly if their masses differ widely.", "An element's sites are numbered in the order in which the structure lists them.", "Wavevectors q are in the reciprocal axes of the conventional cell.", "The values leave out spin–orbit coupling.", "The remaining notes are on the crystal's structure and ground state.", "Without spin–orbit coupling, a narrow gap in r²SCAN+rVV10 of a compound of Sb, Te, Hg or Tl can be too wide as well as too narrow."], "caution": "Some of these results are doubtful; see the notes after them.", "values": {"conductivity_W_per_m_K": null}, "structure": {"cell": {"a": 10.998, "b": 3.721, "c": 11.532, "beta": 97.74}, "sites": [["Sc", "2e", 0.1814, 0.25, 0.0227], ["Sb", "2e", 0.3367, 0.25, 0.4043], ["Sb", "2e", 0.5734, 0.25, 0.1648], ["Sb", "2e", 0.9869, 0.25, 0.7122], ["S", "2e", 0.1138, 0.25, 0.4342], ["S", "2e", 0.2728, 0.25, 0.7954], ["S", "2e", 0.6306, 0.25, 0.4496], ["S", "2e", 0.6298, 0.25, 0.9667], ["S", "2e", 0.7981, 0.25, 0.8036], ["S", "2e", 0.9544, 0.25, 0.1003]], "relaxed_in": "r²SCAN+rVV10", "starting_structure": "a calculated one from the Alexandria database"}, "ground_state": {"method": "r²SCAN+rVV10", "program": "dft", "energy_above_hull_meV_per_atom": 50, "magnetic_order": "none"}, "notes_on_the_results": {"notes": ["The conductivity isn't settled, since much of the heat would pass by tunnelling between modes, which this method overestimates in a crystal of weakly bound layers, chains or molecules.", "The solution itself came to 1.36 W/(m K), as a mean over directions. That and the figures below may be far off, and count as no values. The force constants were fitted to the forces in 70 randomly displaced supercells, with Born charges found by perturbation theory with r²SCAN.", "By direction, the solution came to 0.79 W/(m K) along a, 2.58 along b and 0.69 along c, and its principal values are 0.64, 0.86 and 2.58. The lowest lies 26° from c. The lowest isn't settled, since much of it is tunnelling between modes, which this method overestimates across weakly bound layers or chains. The middle principal value, 0.86, may be too high, since 28% of it is tunnelling between modes, which this method overestimates across weakly bound chains or molecules.", "The heat capacity is 1.64 MJ/(m³ K). In displacements as large as classical thermal motion's, the cubic forces are 18% of the harmonic ones. The strongest bonds set that figure, which says little of a loosely held atom. Over all the modes, most of which carry little heat, the phonons' widths are on average 5.0% of their frequencies. Four-phonon collisions make 11% of the scattering of those that carry the heat.", "Half of the heat is carried by phonons below 39 cm⁻¹, and nine tenths below 120, in a spectrum that reaches 369. Half is carried by free paths of over 12 nm, in modes that hold 0.89% of the heat capacity. Half is carried by phonons that are faster than 2.0 km/s, and half by those that live longer than 7.2 ps. These medians follow whichever modes still carry the heat, so more scattering can raise them.", "By frequency, in steps of 20 cm⁻¹ from zero, the shares of the heat are 20, 35, 12, 11, 7, 4, 2, 1, 1 and 1%, with 5% above 200. By branch, counted from the lowest at each wavevector, the first 6 carry 21, 15, 21, 3, 3 and 3%, and the other 54 together 34%.", "These are the 8 modes with the largest shares of the heat on this mesh of 325 wavevectors, each with its number of equivalent wavevectors, its frequency, speed and lifetime, and their joint share: branch 3 at q = (0, 1/13, 0), ×2, 34 cm⁻¹, 4.8 km/s, 21 ps, 5.2%; branch 3 at q = (0, 1/13, 1/5), ×4, 38 cm⁻¹, 3.7 km/s, 12 ps, 2.7%; branch 3 at q = (1/5, 1/13, −1/5), ×4, 39 cm⁻¹, 3.9 km/s, 11 ps, 2.6%; branch 2 at q = (0, 0, 1/5), ×2, 13 cm⁻¹, 2.2 km/s, 60 ps, 2.4%; branch 1 at q = (1/5, 0, 0), ×2, 11 cm⁻¹, 2.4 km/s, 45 ps, 2.3%; branch 3 at q = (1/5, 1/13, 0), ×4, 40 cm⁻¹, 3.8 km/s, 7.9 ps, 1.9%; branch 1 at q = (0, 1/13, 1/5), ×4, 20 cm⁻¹, 2.3 km/s, 22 ps, 1.9%; branch 3 at q = (1/5, 0, 0), ×2, 22 cm⁻¹, 3.6 km/s, 16 ps, 1.9%. The modes nearest Γ also stand for the longer waves that the mesh misses, so their shares, and those of the lowest frequencies, depend on the mesh.", "It would be 11% higher without four-phonon scattering, the same with one isotope of each element, and 1% lower by relaxation times, which treat every collision as resisting the flow. Tunnelling between modes gives 21% of it, or 0.29 W/(m K), which is left out of the shares of the heat above. Our own correction for the longest sound waves, which phono3py's mesh samples poorly, gives 12% of the conductivity. In grains of 100 nm, whose walls scatter every phonon, it is 1.13 W/(m K), or 83% as much. That includes 0.29 W/(m K) of tunnelling, which was calculated again with the walls' scattering added to the modes' widths. Of the heat in those grains, tunnelling aside, half is carried below 44 cm⁻¹ and nine tenths below 147, and the lowest three branches carry 48%. Tunnelling isn't calculated again for the mean values without four-phonon scattering and with one isotope of each element, but is held at 0.29 W/(m K).", "By the fitted force constants, the lowest optical mode at Γ is 35 cm⁻¹, moving the atoms mostly along b, with 91% of its kinetic energy on Sb (85% on Sb3); and the lowest mode of the waves that double the cell, at q = (1/2, 0, 0), is 24 cm⁻¹, with 67% of its kinetic energy on Sb (32% on Sb2 and 25% on Sb1) and 31% on S (11% on S3). Under 40 cm⁻¹ the fit can be off by tens of cm⁻¹, and can hide a weak instability. A mode can be low because its atoms are heavy, so these shares needn't show which atom is held most loosely.", "At 300 K its phonons are strongly damped. Heat then also shifts their frequencies, which is left out, and can change the value by a third or more.", "A separate calculation of its harmonic spectrum, by frozen waves, found no imaginary mode at its own wavevectors."]}, "run_times": {"this_property": ["Drawing of randomly displaced supercells: 1 s on 4 vCPUs (Intel Xeon).", "r²SCAN+rVV10 single point, 74 runs: from 12 s (80 atoms, 5 k-points) to 67 s (100 atoms, 12 k-points) on 16 vCPUs (AMD EPYC), summing to 32 min.", "r²SCAN DFPT permittivity and Born charges with their ground state (20 atoms, 56 k-points, further k-points of its own for the field's response): 96 s on 16 vCPUs (AMD EPYC).", "phono3py and FourPhonon, phonon Boltzmann transport with three-phonon scattering and randomly sampled four-phonon processes, after a fit of force constants to given forces (20 atoms, 325 three-phonon q-points): 10 min on 16 vCPUs (Intel Xeon).", "Together these used 12 vCPU-hours."]}}